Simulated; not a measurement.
{"formula": "RbRhF4", "space_group": "C2/c", "property": "orbital make-up of the electronic states", "method": {"name": "r²SCAN, with Löwdin's projections of the states", "program": "our DFT code", "known_error": "In our tests on 61 crystals, our DFT code and VASP agreed within 0.05 eV on a centre and 1 point on a share nine times in ten, but another choice of orbitals often changes a share by 10 to 60% of itself, and typically moves a centre by 0.1 eV, or by 0.3 for an early metal's d and 0.7 for a metal's p."}, "notes": ["Our DFT code projects the states on free atoms' orbitals, made orthogonal by Löwdin's method, and our own script averages over energy, so counts and shares are approximate.", "A shell's centre is the mean energy of the middle 80% of its filled states, over all its element's atoms, and its marks are the means around their 10% and 90% points. Its count includes its share of the bonds, so a formally empty shell has one too.", "What a shell has below the lowest energy that is counted, as in the 2s bands of N, O and F, is left out, so its count can be short.", "Energies are from the valence-band top, and states are counted down to −12 eV, or −17 for Rb 4p. A shell may have gaps between its marks, so its centre is a mean and needn't be a level. Weight in a distant band can pull a mark far out, and the centre too.", "The shares of the highest filled and the lowest empty state are means over any states that are degenerate with them. Those within 0.3 eV can differ, since a flatter band nearby can outweigh that state.", "The rest of the states lies in shells that aren't named, such as most elements' outer s, or in no orbital, as between the atoms. Most metals' empty p shells aren't projected on, so their neighbours' counts and shares take in part of that weight.", "These states are calculated without spin–orbit coupling, which would split Rb 4p.", "The remaining notes are on the crystal's structure and ground state.", "In our tests on compounds of Rh, Ir, Pd, Pt or Au with oxygen or a halogen, the gap in r²SCAN was typically 30 to 50% narrower than HSE06's, which may itself be too wide."], "structure": {"cell": {"a": 13.975, "b": 5.249, "c": 5.223, "beta": 109.83}, "sites": [["Rb", "4e", 0, 0.2315, 0.25], ["Rh", "4c", 0.25, 0.25, 0], ["F", "8f", 0.103, 0.3108, 0.8365], ["F", "8f", 0.2158, 0.0797, 0.2986]], "relaxed_in": "r²SCAN", "starting_structure": "a calculated one from the Alexandria database"}, "values": {"filled_shells": {"Rb 4p": {"electrons_per_atom": 6.0, "centre_eV": -9.16, "lower_mark_eV": -9.5, "upper_mark_eV": -8.7}, "Rh 4d": {"electrons_per_atom": 7.0, "centre_eV": -2.04, "lower_mark_eV": -6.4, "upper_mark_eV": -0.1}, "F 2p": {"electrons_per_atom": 5.6, "centre_eV": -4.32, "lower_mark_eV": -6.6, "upper_mark_eV": -2.3}}, "shares_within_0.3_eV_of_the_valence_band_top_percent": {"Rh 4d": 71, "F 2p": 27, "the rest": 2}, "shares_within_0.3_eV_of_the_conduction_band_bottom_percent": {"Rh 4d": 74, "F 2p": 20, "the rest": 7}, "shares_of_the_highest_filled_state_percent": {"Rh 4d": 71, "F 2p": 28, "the rest": 2}, "shares_of_the_lowest_empty_state_percent": {"Rh 4d": 75, "F 2p": 19, "the rest": 6}}, "ground_state": {"method": "r²SCAN", "program": "our DFT code", "energy_above_hull_meV_per_atom": 1, "magnetic_order": "none"}, "notes_on_the_results": {"notes": ["The highest energy at which Rb 4p holds most of the states is −8.69 eV, and the next band begins 0.90 eV above that."]}, "run_times": {"this_property": ["Our DFT code, r²SCAN single point with density of states (12 atoms, 5×5×5 k-mesh, 1,584-point k-mesh for the density of states): 30 s on 16 vCPUs (Intel Xeon)."]}}